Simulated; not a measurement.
{"fragment": "Br", "formula": "Br", "covered_by": "Br*, 12 in the cell, or 8.8 a nm²", "face": "C54-TiSi₂(111)", "about": "Part of a network of reactions for the thermal atomic layer deposition of TiSi2 on itself. The slab was cut from the crystal at rev-vdW-DF2's lattice (a = 4.805, b = 8.267, c = 8.541 Å), and is 6.9 Å thick, with its lowest 42% of atoms held and Si outermost. In rev-vdW-DF2 it had the lowest surface energy of 26 endings of 9 low-index faces that aren't polar, each in its smallest cell, at chemical potentials midway between those of the film's equilibria with its two neighbouring solids. In rev-vdW-DF2's tests of this slab with Cl, CO and an adatom, a finer k-mesh than the energies' moved an energy of adsorption by up to 0.01 eV (1.1%), a wider cell (where the site was the same) by 0.006 eV (0.5%), and more held layers by 0.04 eV (3.5%), where the percentages are of those energies' mean size. The film is taken to be this form of the crystal, though it may grow in another, or be amorphous.", "method": "Plane-wave PAW DFT in our DFT code. rev-vdW-DF2 made the structures and vibrations, from starts that learned potentials proposed, and r²SCAN+rVV10, optB88-vdW and RPBE are single points on those structures. optB88-vdW is close kin to rev-vdW-DF2, so their agreement shows little. RPBE has no dispersion, so it binds large fragments too weakly, to the slab and to each other. A star marks what is adsorbed. Energies are electronic, with no zero-point energy unless they say so. PET-MAD ran with D3 dispersion. The slab is Ti24Si48, with its lowest 30 atoms held, in a cell of 1.36 nm² by 22.5 Å, with a dipole correction. Its k-mesh is 2×2 shifted for structures and 3×3 for energies, which are extrapolated from a Gaussian smearing of 0.2 eV. Each energy had a search for lower electronic states. rev-vdW-DF2's also tested for a magnet, and the other methods have spin only where it found one. In a bond or a structure the slab's atoms are marked (s) and the layer's (l), and z is from the slab's highest atom under the layer alone. Atoms count as bonded within 1.22 times the sum of their covalent radii plus 0.1 Å, and hollows of different stacking aren't told apart. Wavenumbers are with the slab held still, so by the reduced mass the stretch of a bond to one of its atoms is too low, by up to about half where that atom is much the lighter. The layer is held still too, so the stretch of a heavy atom's bond to one of its light atoms can be several times too low. The layer's copies are spectators, and whatever the equation names is added to them. Every structure has that same count, which stay whole on the slab but are arranged anew, and its energy is taken against the layer alone, as its own search arranged it, which needn't be the lowest way. What is added can squeeze the spectators into the rest of a small cell, which can cost more than on a wide face at this coverage. Only a metal atom that is added, bare or in a complex, may bond to spectators, and not if one of its ligands is their like. Any other bond to one counts as another species, and so as another step. Whether such a layer would form, or last at a process's temperature, isn't tested here.", "the_layer_alone_in_rev-vdW-DF2": {"copies_by_their_bonds": {"Br to 1 Si and 1 Ti": 5, "Br to 1 Si": 4, "Br to 1 Si and 2 Ti": 2, "Br to 2 Si and 1 Ti": 1}, "it_rebuilds_the_face": "It moves atoms of the slab by up to about 1.8 Å."}, "known_errors": ["Against 9 binding energies of H, O and small molecules on Ru, Rh and Ir, derived from measurements, the mean absolute error was 0.33 eV (29% of the mean size) in rev-vdW-DF2, 0.49 (43%) in r²SCAN+rVV10, 0.33 (29%) in optB88-vdW and 0.29 (25%) in RPBE. In rev-vdW-DF2, all of them were too strong. RPBE's error is mostly that of NH₃ and two alkanes, which it binds too weakly or not at all. In rev-vdW-DF2, 7 differences between them of over 0.2 eV (0.61 on average) were 25% off, and 100% had the right sign. So rev-vdW-DF2 missed our pass mark (0.2 eV and 25%, with differences under 50% off and 85% right in sign). Trends between faces are barely tested. No measured case had a halogen, a precursor or a large ligand, or was on Mo or a compound.", "That check is of clean faces. Among spectators only two values were checked, water's binding among O on Ru and CO's barrier to burning among O on Rh (with 0.44 of a layer, against the measured 0.5), and the mean absolute error was 0.18 eV (20% of the mean size) in rev-vdW-DF2, 0.33 (37%) in r²SCAN+rVV10, 0.18 (21%) in optB88-vdW and 0.27 (30%) in RPBE. These are too few for a pass.", "A lower arrangement may exist. A fragment that is no step's reactant has seldom had such a start.", "Of 161 random states and tops on covered faces, a search twice as long from another seed found one lower by over 0.1 eV for 29 (18%), by 1.12 eV at most, and only a higher one for 25. It found one for 1 of the 2 that had none.", "In 14 random cases with no spin in the narrower cells, VASP's r²SCAN+rVV10 gave the saddles' heights over their two ends within 0.008 eV of this program's on average (1.0% of their mean size), and 0.04 eV at worst."], "search": "The learned potential PET-MAD relaxed 68 starts, and then 48 changes to the lowest. Some were set aside, as one of the slab's atoms left its site (6 starts); it bonded to a spectator (3 starts). Another learned potential relaxed the lowest again. DFT relaxed 5 of the proposed structures.", "reaction": "Br(g) → Br*", "its_energy_eV": {"covered": {"rev-vdW-DF2": -2.72, "r²SCAN+rVV10": -2.65, "optB88-vdW": -2.66, "RPBE": -1.57, "range": "1.15 eV, 48% of their mean size (0.07 eV without RPBE)", "signs": "agree"}, "clean": {"rev-vdW-DF2": -2.87, "r²SCAN+rVV10": -2.9, "optB88-vdW": -2.84, "RPBE": -2.41}}, "rise_from_the_clean_face_eV": {"rev-vdW-DF2": 0.14, "r²SCAN+rVV10": 0.25, "optB88-vdW": 0.18, "RPBE": 0.85, "range": "0.71 eV, 200% of their mean size (0.11 eV without RPBE)", "signs": "agree"}, "in_rev-vdW-DF2": {"bonded": "Br to 1 Si and 2 Ti", "bonded_on_the_clean_face": "Br to 1 Si and 1 Ti", "bonds_to_the_slab_Å": {"Br1–Ti(s)": [2.64, 2.7], "Br1–Si(s)": [2.67]}, "bader_charge_e": -0.51, "work_function_eV": {"the_layer_alone": 5.2, "with_it": 5.19}, "wavenumbers_cm-1": "111 126 146", "to_the_nearest_spectators_Å": ["Br1–Br(l) 3.30", "Br1–Br(l) 3.34", "Br1–Br(l) 3.44"], "structure_Å": "Br1 0.00 0.00 0.01; Ti(s) -0.59 0.80 -2.50; Ti(s) 2.18 -0.18 -1.47; Si(s) -1.65 -1.40 -1.56; Br(l) 2.89 -1.15 1.12; Br(l) 0.30 3.26 0.68; Br(l) -3.02 1.54 0.59"}, "doubts": ["Some of these results are doubtful; see the notes after them."], "notes_on_the_results": {"doubts": ["Br*, with the layer, moves an atom of the slab by about 2.04 Å, so it doesn't simply lie on the face as that was cut.", "The layer itself may not last. In rev-vdW-DF2 a structure of it in which one of the slab's atoms left its site lay 0.65 eV lower, and was set aside."]}, "run_times": ["a search for a fragment's layers with the learned potential PET-MAD (96 atoms): 2,700 s on 16 vCPUs (AMD EPYC).", "anneals by molecular dynamics, and relaxations with a learned potential, and not DFT (84 atoms): 110 s on one shared H100.", "relaxations with a learned potential, and not DFT, 2 runs (84 to 85 atoms): 2 to 3 s each on one shared H100.", "rev-vdW-DF2 relaxation of a slab in our DFT code, 10 runs (84 to 85 atoms): 63 to 256 s each on 16 vCPUs (AMD EPYC, Intel Xeon).", "rev-vdW-DF2 single point on a slab in our DFT code, with a search for lower electronic states, 3 runs (84 to 85 atoms): 52 to 287 s each on 16 vCPUs (AMD EPYC, Intel Xeon).", "a search for a fragment's poses with the learned potential PET-MAD (73 atoms): 59 s on 16 vCPUs (AMD EPYC).", "a search for a fragment's poses among spectators with the learned potential PET-MAD (85 atoms): 255 s on 16 vCPUs (AMD EPYC).", "r²SCAN+rVV10 single point on a slab in our DFT code, with a search for lower electronic states, 2 runs (84 to 85 atoms): 91 to 123 s each on 16 vCPUs (AMD EPYC).", "optB88-vdW single point on a slab in our DFT code, with a search for lower electronic states, 2 runs (84 to 85 atoms): 56 to 113 s each on 16 vCPUs (AMD EPYC, Intel Xeon).", "RPBE single point on a slab in our DFT code, with a search for lower electronic states, 2 runs (84 to 85 atoms): 31 to 43 s each on 16 vCPUs (AMD EPYC).", "rev-vdW-DF2 force constants of an adsorbate by finite differences in our DFT code (85 atoms): 68 s on 16 vCPUs (AMD EPYC)."]}